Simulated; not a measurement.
{"formula": "Ba2CaIn2O6", "space_group": "I4/mmm", "property": "infrared spectrum", "method": {"name": "r²SCAN, from the harmonic vibrations at Γ and the Born charges", "program": "dft", "known_error": "In our tests of r²SCAN on 200 measured infrared and Raman lines of 41 crystals, half of the frequencies were within 1.6% and nine in ten within 7%, soft ones worst, but no intensity was compared with a measurement."}, "notes": ["By symmetry, the optical modes are 4A1g + B1g + 5Eg, seen in Raman spectra alone; 4A2u + 5Eu, seen in infrared spectra alone; and B2u, seen in neither.", "Only a few kinds of bond are examined in naming a mode's motion, so it may also stretch others.", "The lines are at their harmonic, transverse frequencies. Stability away from Γ wasn't calculated. Intensities are areas, averaged over directions and for a mole of the formula as it's written. A relative one has the largest as 100, and is null where symmetry forbids the line. Brackets give the direction of the field that is absorbed. Only the main shares of the kinetic energy are given.", "The remaining notes are on the crystal's structure and ground state.", "The gap of an oxide of Zn, Cd, In or tetravalent Sn in r²SCAN is often half the real one."], "caution": "Some of these results are doubtful; see the notes after them.", "structure": {"cell": {"a": 4.124, "c": 20.668}, "sites": [["Ba", "4e", 0, 0, 0.1803], ["Ca", "2a", 0, 0, 0], ["In", "4e", 0, 0, 0.4074], ["O", "4e", 0, 0, 0.3054], ["O", "8g", 0, 0.5, 0.0725]], "relaxed_in": "r²SCAN", "starting_structure": "a calculated one from the Open Quantum Materials Database"}, "values": {"infrared_active_lines": 9, "strongest_line_cm-1": 603, "its_intensity_km_per_mol": 1791, "total_intensity_km_per_mol": 7322, "highest_polar_longitudinal_frequency_cm-1": 669, "lines": [{"frequency_cm-1": 55, "symmetry": "Eg", "relative_intensity": null, "raman_active": true, "kinetic_energy": "Ba 51%, In 37%"}, {"frequency_cm-1": 91, "symmetry": "Eu (⊥ c)", "relative_intensity": 19, "raman_active": false, "kinetic_energy": "Ba 56%, In 20%"}, {"frequency_cm-1": 92, "symmetry": "B2u", "relative_intensity": null, "raman_active": false, "kinetic_energy": "O 100%"}, {"frequency_cm-1": 101, "symmetry": "Eg", "relative_intensity": null, "raman_active": true, "kinetic_energy": "Ba 46%, In 30%, O 24%"}, {"frequency_cm-1": 112, "symmetry": "A2u (∥ c)", "relative_intensity": 26, "raman_active": false, "kinetic_energy": "Ba 51%, O 26%, In 23%"}, {"frequency_cm-1": 131, "symmetry": "A1g", "relative_intensity": null, "raman_active": true, "kinetic_energy": "In 78%"}, {"frequency_cm-1": 139, "symmetry": "A1g", "relative_intensity": null, "raman_active": true, "kinetic_energy": "Ba 88%"}, {"frequency_cm-1": 156, "symmetry": "Eu (⊥ c)", "relative_intensity": 64, "raman_active": false, "kinetic_energy": "O 84%"}, {"frequency_cm-1": 173, "symmetry": "Eu (⊥ c)", "relative_intensity": 14, "raman_active": false, "kinetic_energy": "Ca 67%, O 21%"}, {"frequency_cm-1": 183, "symmetry": "Eg", "relative_intensity": null, "raman_active": true, "kinetic_energy": "O 90%"}, {"frequency_cm-1": 222, "symmetry": "A2u (∥ c)", "relative_intensity": 0, "raman_active": false, "kinetic_energy": "Ca 62%, In 20%, O 18%"}, {"frequency_cm-1": 228, "symmetry": "Eu (⊥ c)", "relative_intensity": 86, "raman_active": false, "kinetic_energy": "O 74%, In 23%"}, {"frequency_cm-1": 230, "symmetry": "Eg", "relative_intensity": null, "raman_active": true, "kinetic_energy": "O 81%, In 19%"}, {"frequency_cm-1": 251, "symmetry": "B1g", "relative_intensity": null, "raman_active": true, "kinetic_energy": "O 100%"}, {"frequency_cm-1": 267, "symmetry": "A2u (∥ c)", "relative_intensity": 71, "raman_active": false, "kinetic_energy": "O 47%, Ca 29%, In 19%"}, {"frequency_cm-1": 385, "symmetry": "A1g", "relative_intensity": null, "raman_active": true, "kinetic_energy": "O 96%"}, {"frequency_cm-1": 532, "symmetry": "A1g", "relative_intensity": null, "raman_active": true, "kinetic_energy": "O 93%", "motion": "stretches In–O"}, {"frequency_cm-1": 541, "symmetry": "A2u (∥ c)", "relative_intensity": 27, "raman_active": false, "kinetic_energy": "O 94%", "motion": "stretches In–O"}, {"frequency_cm-1": 595, "symmetry": "Eg", "relative_intensity": null, "raman_active": true, "kinetic_energy": "O 93%", "motion": "stretches In–O"}, {"frequency_cm-1": 603, "symmetry": "Eu (⊥ c)", "relative_intensity": 100, "raman_active": false, "kinetic_energy": "O 93%", "motion": "stretches In–O"}]}, "ground_state": {"method": "r²SCAN", "program": "dft", "energy_above_hull_meV_per_atom": 35, "magnetic_order": "none"}, "notes_on_the_results": {"notes": ["The second strongest line, at 228 cm⁻¹, is 86% as strong as the strongest, so a small error could make them change places.", "The Born charges, as means over directions and each element's atoms, are 2.60 for Ba, 2.50 for Ca, 3.10 for In and −2.31 for O. A line's dipole needn't follow from the mean Born charges, since their principal values run from 2.31 to 3.49 for In and from −2.94 to −1.89 for O."]}, "run_times": {"this_property": ["r²SCAN DFPT Γ-point phonons, permittivity and Born charges with their ground state (11 atoms, 100 k-points, further k-points of its own for the field's response): 15 s on 16 vCPUs (AMD EPYC)."]}}